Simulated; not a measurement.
{"formula": "CmI3", "space_group": "R-3", "property": "relaxed structure and formation energy", "method": {"name": "r²SCAN+rVV10", "program": "dft", "known_error": "On compounds of Pa to Cm in our tests, with or without rVV10, it missed over 50 measured formation enthalpies by 0.07 to 0.08 eV per atom and 147 volumes by 2.2% on average."}, "notes": ["DFT took every step of the relaxation. No distortion of lower symmetry was looked for, except any that an order of spins or orbitals brings, so the crystal may be unstable against one.", "The values with spin–orbit coupling rest on a further run, with no atom moved and the spins started along c. All the others leave it out. With Pa to Cm we haven't tested the coupling's effect on the formation energy against measurement, and it can differ much between functionals and between programs.", "The hull is built from a list of measured and predicted phases of these elements, in the same method. Most of those were relaxed by a learned potential and then loosely by DFT, which in a few left the potential's cell as it was.", "In our tests the cohesive energies of Th to Cm missed by up to 1 eV per atom.", "The density takes Cm's mass number as 247.", "Nearly all the compounds of Cm from which the hull is built are copies of like elements' compounds, so a missing competing phase is likelier than usual.", "Curium has no stable isotope, so this crystal is radioactive.", "The gap of a halide in r²SCAN+rVV10 is typically 25 to 35% too narrow, by our tests.", "With spin–orbit coupling a gap in r²SCAN+rVV10 is usually too narrow, so it needn't be nearer the real one than the gap without.", "r²SCAN+rVV10 can choose the wrong magnetic order, or give one to a crystal that really has none."], "structure": {"cell": {"a": 7.626, "c": 20.905}, "sites": [["Cm", "6c", 0, 0, 0.1663], ["I", "18f", 0.001, 0.3415, 0.4148]], "relaxed_in": "r²SCAN+rVV10", "before_relaxation": {"source": "a guess, made by putting other elements into another crystal's structure, with its cell estimated from like compounds, by learned potentials and a fit to DFT's volumes", "space_group": "R-3", "cell": {"a": 7.758, "c": 22.157}, "sites": [["Cm", "6c", 0, 0, 0.1666], ["I", "18f", 0.0001, 0.3546, 0.4207]]}}, "values": {"formation_energy_eV_per_atom": -1.523, "energy_above_hull_meV_per_atom": 11, "cohesive_energy_eV_per_atom": 3.65, "band_gap_eV": 2.71, "gap_is_direct": false, "least_direct_gap_eV": 2.75, "density_g_per_cm3": 5.94, "volume_Å3_per_atom": 43.87, "magnetic_order": "antiferromagnetic", "kind_of_order_is_decided_in_this_method": true, "net_moment_μB_per_formula_unit": 0.0, "formation_energy_with_spin_orbit_eV_per_atom": -1.491, "band_gap_with_spin_orbit_eV": 2.14, "dimensions_of_bonding": 2, "is_polar": false, "nearest_neighbours_Å": {"Cm–I": 3.08}, "neighbours": {"Cm": "6 I at 3.08 Å [CmI₆ octahedron]", "I": "2 Cm at 3.08 Å (91° apart)"}, "lowest_mixture_of_other_formulas": [{"formula": "Cm2I5", "space_group": "P2_1/m", "share_of_atoms": 0.583, "formation_energy_eV_per_atom": -1.477, "structure_is_by_analogy": true}, {"formula": "CmI4", "space_group": "P-1", "share_of_atoms": 0.417, "formation_energy_eV_per_atom": -1.206, "structure_is_by_analogy": true}], "energy_above_that_mixture_meV_per_atom": -158}, "notes_on_the_results": {"notes": ["Through its 6 I, Cm shares edges with 3 Cm.", "The strongest bonds, judged by their lengths, form layers, and the shortest contact between those is I–I at 4.24 Å.", "The formation energy is relative to antiferromagnetic distorted double hcp Cm and solid I₂.", "The crystal lies 11 meV per atom above another structure of this formula, one built by analogy with a form of CeI₃, in space group Cmcm. That structure has a formation energy of −1.534 eV per atom and 37.1 Å³ per atom, and is listed with 8 atoms in its primitive cell. On its own mesh of k-points, that structure's gap is 1.9 eV in r²SCAN+rVV10 (a full calculation may find another magnetic order, and a gap that differs by about 1 eV).", "The relaxed crystal is itself among the listed phases, one built by analogy with a form of YI₃.", "The band gap is indirect, from Γ to the zone-boundary point k = (0, 0.5, 1). The least direct gap lies at Γ. Here k is in the reciprocal axes of the conventional cell."]}, "run_times": {"relaxation_and_ground_state": ["r²SCAN+rVV10 single point, 6 runs (spin-polarised): from 47 s (8 atoms, 3×3×3 k-mesh, light settings) to 78 s (16 atoms, 16 k-points, light settings) on 4 vCPUs (Intel Xeon), summing to 7.0 min.", "r²SCAN+rVV10 single point, 4 runs (16 atoms, 16 k-points, spin-polarised, light settings): 24 to 47 s each on 16 vCPUs (Intel Xeon), summing to 2.5 min.", "r²SCAN+rVV10 relaxation, 3 runs (8 atoms, spin-polarised): from 66 s (5×5×5 k-mesh, 2 steps) to 3.5 min (5×5×5 k-mesh, 4 steps) on 16 vCPUs (Intel Xeon), summing to 7.1 min.", "r²SCAN+rVV10 single point with band energies, 2 runs (8 atoms, 5×5×5 k-mesh, spin-polarised): 87 s (bands at 51 k-points) and 88 s (bands at 25 k-points) on 16 vCPUs (Intel Xeon).", "r²SCAN+rVV10 single point with band energies (8 atoms, 25 k-points, bands at 9 k-points, spin-polarised): 3.4 min on 4 vCPUs (Intel Xeon).", "r²SCAN+rVV10+SOC single point with band energies, 2 runs (8 atoms, 25 k-points): 2.1 min (bands at 9 k-points) and 11 min (with a search for the band edges over many further k-points) on 16 vCPUs (Intel Xeon).", "Together these used 7.6 vCPU-hours."]}}